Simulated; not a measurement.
{"formula": "RbGa3(SeO3)2F6", "space_group": "P6_3mc", "property": "phonon spectrum", "method": {"name": "harmonic phonons by finite displacements in r²SCAN", "program": "The DFT code for the forces and phonopy 4.13 for the interpolation, with our own scripts for the force constants and sums", "known_error": "In our tests of r²SCAN on insulators without moments, the highest optical frequency at Γ, without any longitudinal shift, was typically 1.3% from the measured one (91 crystals) and the entropy at 298 K 1.2% (62), with nine in ten within about 6 and 4%, but one soft polar mode was 30% too low."}, "notes": ["The force constants are from frozen waves at 4 distinct wavevectors, on a superlattice that is at least 14 Å across.", "The LO–TO splitting is from Born charges and ε∞ found by perturbation theory with r²SCAN.", "The optical frequencies at Γ are without the shift of the longitudinal modes.", "The sums over the modes are given whether or not the crystal survives to each temperature, and leave out anharmonicity and thermal expansion.", "An instability between the calculated wavevectors could be missed, as could a weak one to a uniform strain.", "The Debye temperature is that of a Debye spectrum with the same mean frequency, and can lie far from the usual one, which rests on the sound waves.", "The dispersion's lines are in the reciprocal axes of the conventional cell, and run from Γ up to the wave that doubles the primitive cell. A point with * is interpolated, which is least sure for the lowest branches, and can make a real mode imaginary. At ζ = 0 the longitudinal modes have their shift for that direction. Only the lowest and the highest modes are listed, and … stands for the rest.", "The remaining notes are on the crystal's structure and ground state.", "The gap in r²SCAN is typically 20 to 30% too narrow, by our tests."], "structure": {"cell": {"a": 7.181, "c": 11.737}, "sites": [["Rb", "2b", "1/3", "2/3", 0.0051], ["Ga", "6c", 0.1662, 0.8338, 0.305], ["Se", "2a", 0, 0, 0.0891], ["Se", "2b", "1/3", "2/3", 0.5224], ["O", "6c", 0.1244, 0.8756, 0.1507], ["O", "6c", 0.2092, 0.7908, 0.4615], ["F", "6c", 0.1283, 0.8717, 0.8457], ["F", "6c", 0.46, 0.54, 0.2679]], "relaxed_in": "r²SCAN", "starting_structure": "a measured one from the Crystallography Open Database"}, "values": {"has_imaginary_modes": false, "highest_frequency_cm-1": 901, "optical_frequencies_at_gamma_cm-1": [37, 37, 44, 45, 45, 46, 46, 53, 60, 63, 91, 111, 111, 117, 117, 123, 123, 134, 134, 144, 144, 145, 145, 148, 154, 154, 155, 155, 169, 182, 188, 201, 201, 202, 202, 211, 211, 214, 214, 222, 227, 232, 233, 242, 245, 248, 248, 249, 249, 257, 263, 320, 323, 328, 328, 337, 337, 353, 353, 355, 355, 357, 361, 375, 375, 375, 377, 377, 391, 391, 392, 392, 394, 394, 408, 449, 449, 457, 457, 479, 479, 480, 480, 492, 492, 493, 493, 502, 502, 509, 514, 516, 540, 759, 759, 768, 768, 790, 790, 800, 800, 861, 873, 875, 887], "highest_longitudinal_frequency_at_gamma_cm-1": 901, "frequencies_at_zone_boundary_cm-1": {"A": [25, 25, 25, 25, 41, 41, 46, 46, 46, 46, 57, 57, 75, 75, 114, 114, 114, 114, 130, 130, 130, 130, 143, 143, 143, 143, 154, 154, 154, 154, 159, 159, 186, 186, 202, 202, 202, 202, 212, 212, 212, 212, 229, 229, 234, 234, 244, 244, 248, 248, 248, 248, 262, 262, 322, 322, 333, 333, 333, 333, 353, 353, 353, 353, 359, 359, 377, 377, 377, 377, 391, 391, 391, 391, 394, 394, 409, 409, 453, 453, 453, 453, 479, 479, 479, 479, 493, 493, 493, 493, 502, 502, 515, 515, 540, 540, 763, 763, 763, 763, 795, 795, 795, 795, 866, 866, 896, 896], "M": [35, 41, 41, 41, 46, 48, 48, 48, 49, 61, 66, 70, 76, 83, 113, 114, 122, 123, 134, 135, 136, 138, 138, 142, 143, 144, 146, 153, 161, 162, 165, 170, 185, 188, 194, 196, 197, 201, 206, 208, 209, 210, 216, 218, 233, 233, 256, 257, 267, 268, 284, 284, 306, 307, 308, 309, 310, 319, 323, 323, 333, 334, 334, 341, 352, 356, 357, 361, 370, 374, 387, 387, 387, 394, 420, 421, 430, 436, 438, 441, 441, 444, 465, 468, 492, 492, 499, 500, 501, 507, 511, 513, 516, 517, 520, 532, 757, 770, 776, 790, 790, 804, 811, 816, 868, 869, 873, 881], "L": [37, 37, 41, 41, 46, 46, 50, 50, 57, 57, 65, 65, 81, 81, 113, 113, 123, 123, 137, 137, 137, 137, 138, 138, 143, 143, 150, 150, 161, 161, 167, 167, 187, 187, 196, 196, 199, 199, 207, 207, 209, 209, 217, 217, 233, 233, 257, 257, 269, 269, 287, 287, 303, 303, 307, 307, 317, 317, 321, 321, 334, 334, 336, 336, 355, 355, 360, 360, 372, 372, 387, 387, 390, 390, 421, 421, 434, 434, 439, 439, 441, 441, 466, 466, 492, 492, 500, 500, 504, 504, 514, 514, 516, 516, 525, 525, 762, 762, 788, 788, 798, 798, 805, 805, 870, 870, 877, 877]}, "dispersion_cm-1": {"(ζ, 0, 0)": {"ζ = 0": [0, 0, 0, 37, 37, 44, 45, 45, 46, 53, 56, 60, 63, 91, 111, 112, 117, 117, 123, 123, 135, 135, "…", 827, 861, 873, 875, 887], "ζ = 1/4*": [25, 32, 40, 42, 44, 46, 47, 50, 51, 57, 71, 75, 76, 86, 101, "…", 822, 863, 872, 874, 884], "ζ = 1/2": [35, 41, 41, 41, 46, 48, 48, 48, 49, 61, 66, 70, 76, 83, 113, 114, "…", 816, 868, 869, 873, 881]}, "(ζ, ζ, 0)": {"ζ = 0": [0, 0, 0, 37, 37, 44, 45, 45, 46, 53, 56, 60, 63, 91, 111, 112, 117, 117, 123, 123, 135, 135, "…", 827, 861, 873, 875, 887], "ζ = 1/3*": [41, 41, 44, 44, 45, 45, 56, 58, 58, 70, 70, 71, 89, 89, 89, 92, 132, 132, 136, 136, 139, 139, 141, "…", 808, 812, 812, 868, 871, 871, 880], "ζ = 1/2": [35, 41, 41, 41, 46, 48, 48, 48, 49, 61, 66, 70, 76, 83, 113, 114, "…", 816, 868, 869, 873, 881]}, "(0, 0, ζ)": {"ζ = 0": [0, 0, 0, 37, 37, 45, 45, 46, 46, 53, 57, 60, 63, 91, 111, 111, 117, 117, 123, 123, 134, 134, 144, 144, 145, 145, "…", 800, 800, 861, 875, 887, 901], "ζ = 1/4*": [13, 13, 22, 33, 33, 45, 45, 46, 46, 51, 57, 60, 64, 86, 112, 112, 116, 116, 125, 125, 134, 134, 143, 143, "…", 798, 798, 862, 871, 891, 900], "ζ = 1/2": [25, 25, 25, 25, 41, 41, 46, 46, 46, 46, 57, 57, 75, 75, 114, 114, 114, 114, 130, 130, 130, 130, 143, 143, 143, 143, 154, 154, 154, 154, 159, 159, 186, 186, 202, 202, 202, 202, 212, 212, 212, 212, 229, 229, 234, 234, "…", 540, 540, 763, 763, 763, 763, 795, 795, 795, 795, 866, 866, 896, 896]}}, "density_of_states": {"bin_width_cm-1": 50, "percent_of_modes": [6, 7, 11, 9, 10, 6, 9, 11, 6, 6, 8, 0, 0, 0, 0, 5, 2, 4]}, "mean_frequency_cm-1": 330, "mean_frequency_by_element_cm-1": {"Rb": 46, "Ga": 247, "Se": 273, "O": 460, "F": 308}, "debye_temperature_of_the_mean_frequency_K": 633, "widest_gap_cm-1": 217, "branch_groups": [{"branches": 82, "range_cm-1": [0, 457], "kinetic_energy_percent": {"F": 35, "O": 25, "Ga": 21, "Se": 12}}, {"branches": 14, "range_cm-1": [464, 540], "kinetic_energy_percent": {"F": 51, "O": 39}}, {"branches": 8, "range_cm-1": [757, 827], "kinetic_energy_percent": {"O": 81, "Se": 13}}, {"branches": 4, "range_cm-1": [861, 901], "kinetic_energy_percent": {"O": 90}}], "zero_point_energy_meV_per_atom": 61.4, "vibrational_free_energy_meV_per_atom": {"50 K": 61, "100 K": 58, "200 K": 46, "298 K": 26, "600 K": -73, "1000 K": -260}, "vibrational_entropy_J_per_K_mol_atoms": {"50 K": 2.8, "100 K": 7.3, "200 K": 16.2, "298 K": 23.3, "600 K": 38.5, "1000 K": 50.7}, "isochoric_heat_capacity_J_per_K_mol_atoms": {"50 K": 4.3, "100 K": 9.3, "200 K": 16.2, "298 K": 19.7, "600 K": 23.2, "1000 K": 24.3}, "isochoric_specific_heat_at_298_K_J_per_g_K": 0.534, "mean_on_site_force_constant_N_per_m": {"Rb": 13, "Ga": 328, "Se": 581, "O": 262, "F": 130}, "rms_displacement_along_one_axis_at_298_K_Å": {"Rb": 0.21, "Ga": 0.089, "Se": 0.093, "O": 0.118, "F": 0.118}, "rms_displacement_along_one_axis_at_0_K_Å": {"Rb": 0.067, "Ga": 0.039, "Se": 0.039, "O": 0.062, "F": 0.063}, "rms_displacement_by_axis_at_298_K_Å": {"Rb": {"c": 0.217, "perpendicular to c": 0.207}, "Ga": {"c": 0.101, "perpendicular to c": 0.082}, "Se": {"c": 0.087, "perpendicular to c": 0.096}, "O": {"c": 0.104, "perpendicular to c": 0.124}, "F": {"c": 0.136, "perpendicular to c": 0.109}}}, "ground_state": {"method": "r²SCAN", "program": "dft", "energy_above_hull_meV_per_atom": 0, "magnetic_order": "none"}, "notes_on_the_results": {"notes": ["The zone's boundary is listed only where a wave doubles the cell. The softest mode there has 31% of its kinetic energy on Ga, 22% on Se, 17% on F, 17% on Rb and 14% on O, and moves the atoms mostly perpendicular to c. Rb moves furthest."]}, "run_times": {"this_property": ["r²SCAN single point (36 atoms, 24 k-points): 50 s on 4 vCPUs (AMD EPYC).", "r²SCAN single point, 101 runs: from 7 s (36 atoms, 24 k-points) to 58 s (72 atoms, 12 k-points) on 16 vCPUs, summing to 41 min.", "r²SCAN DFPT permittivity and Born charges with their ground state (36 atoms, 32 k-points, further k-points of its own for the field's response): 24 s on 16 vCPUs (Intel Xeon).", "phonopy, phonon spectrum and thermal properties from given force constants (36 atoms): 8 s on 4 vCPUs (AMD EPYC).", "phonopy, phonon density of states from given force constants (36 atoms): 4 s on 4 vCPUs (AMD EPYC).", "phonopy, phonon dispersion from given force constants (36 atoms): 2 s on 4 vCPUs (AMD EPYC).", "Together these used 11 vCPU-hours."]}}